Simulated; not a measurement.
{"formula": "YbBiO2I", "space_group": "P2_1/m", "property": "refractive index and optical absorption", "method": {"name": "r²SCAN by independent particles, moved to HSE06's gap, without excitons, local fields, phonons or spin–orbit coupling", "program": "dft"}, "notes": ["Coordinates of k are in the reciprocal axes of the conventional cell.", "The remaining notes are on the crystal's structure and ground state.", "r²SCAN binds trivalent Yb too weakly, by about 0.6 eV for each Yb atom beyond its usual error, and divalent YbCl₂ by 0.4, in our tests against measurement.", "r²SCAN puts ytterbium's filled 4f states too high, so the real gap may be much wider than r²SCAN's.", "The ground state's two gaps alone don't show whether spin–orbit coupling has inverted the bands."], "caution": "Some of these results are doubtful; see the notes after them.", "values": {"refractive_index_at_589_nm": null, "onset_of_direct_absorption_at_1_per_μm_eV": null}, "structure": {"cell": {"a": 7.282, "b": 4.131, "c": 7.859, "beta": 104.58}, "sites": [["Yb", "2e", 0.1552, 0.25, 0.4208], ["Bi", "2e", 0.1535, 0.25, 0.904], ["O", "2e", 0.9887, 0.25, 0.1127], ["O", "2e", 0.988, 0.25, 0.6354], ["I", "2e", 0.5495, 0.25, 0.2936]], "relaxed_in": "r²SCAN", "starting_structure": "a calculated one from the Open Quantum Materials Database"}, "ground_state": {"method": "r²SCAN", "program": "dft", "energy_above_hull_meV_per_atom": 173, "magnetic_order": "none"}, "notes_on_the_results": {"notes": ["The unshifted direct gap is under 0.15 eV. The dipoles grow as one over that gap, and a shift doesn't shrink them, so the absorption near the edge can be far too high. So none of the figures in these notes is given as a value.", "Optical spectrum by independent particles, in the DFT code with r²SCAN, without excitons, local fields, phonons or spin–orbit coupling. Every transition is moved up by 1.08 eV, which makes the least direct gap 1.22 eV, as in HSE06. That is also its band gap, to within 0.02 eV.", "The transition across r²SCAN's least direct gap, at a point near k = (0.16, 0.36, 0.23), is forbidden or nearly so: its Kane energy 2|p|²/m is under 0.01 eV. No transition at that point up to 3.0 eV higher has a mean Kane energy of 1 eV. But absorption is strong just above that gap, from transitions at other k-points, so this one doesn't describe the edge, which is given no Kane energy.", "Averaged over polarisations, absorption reaches 1 per μm (10⁴ cm⁻¹) at 1.22 eV, which is 0.01 eV above the band gap of 1.21 eV, and 10 per μm at 1.29 eV. At 589 nm (2.10 eV) it is 19 per μm.", "The polarisations' onsets lie close together: their spread, from where one reaches 1 per μm to where all do, is 0.02 eV.", "Up to 8 eV, the mean ε₂, smoothed by 0.1 eV, has peaks of 13 at 1.5 eV and 7.5 at 6.5 eV.", "With the ions held, the mean permittivity is 8.15 in the static limit, for a long-wave index of 2.85 and a birefringence of 0.317. At 589 nm the mean refractive index is 1.72 (1.66 along c, 1.58 along b and 1.94 perpendicular to the bc plane), with a birefringence of 0.361. That photon's energy lies above the direct gap, so the index there is the real part of a complex one, and can change fast with the wavelength. The mean index rises by 0.4433 from 656 to 486 nm, for an Abbe number of 1.6, which doesn't count, since the crystal absorbs at or near those wavelengths.", "Sunlight (AM1.5G) offers 39.3 mA/cm² above the band gap of 1.21 eV, of which a film 500 nm thick on a mirror, with no reflection at its front, absorbs 38.8. With only the radiative loss of a perfect absorber with that gap, the film's efficiency would be 32.9%.", "The shift exceeds the gap that it corrects, so the strength of the absorption near the edge is uncertain. With Bi, spin–orbit coupling could lower the edge by anything from almost nothing to about 1.2 eV, and no value from this spectrum is corrected for that. If p, d or f levels of Bi and I form a band edge, spin–orbit coupling mixes them, which can brighten a weak or forbidden transition, though not one that parity forbids. r²SCAN misplaces the f levels of Yb, so the transitions from or to them are unreliable.", "The remaining notes are on the crystal's structure and ground state.", "Another structure of this formula, one built by analogy with a form of CaBiO₂I, in space group I4mm, lies 20 meV per atom below the crystal."], "on_the_method": {"known_error": "Our tests don't cover a spectrum that fails its checks."}}, "run_times": {"this_property": ["HSE06 single point with band energies (10 atoms, 72 k-points, bands at 9 k-points): 4.8 min on 16 vCPUs (Intel Xeon).", "r²SCAN single point with independent-particle optics (10 atoms, 140 k-points, 70-point k-mesh for the optics, 121 bands, k·p interpolation between the k-points): 1.9 min on 4 vCPUs (Intel Xeon).", "r²SCAN single point with independent-particle optics (10 atoms, 140 k-points, 1 k-point for the optics, 23 empty bands): 59 s on 4 vCPUs (Intel Xeon).", "Together these used 89 vCPU-minutes."]}}